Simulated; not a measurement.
{"formula": "BaAuIn2Ge", "space_group": "I4mm", "property": "relaxed structure and formation energy", "method": {"name": "r²SCAN", "program": "our DFT code", "known_error": "On alloys and other crystals with few anions or none in our tests, it missed measured formation enthalpies by 0.05 eV per atom and volumes by 1.5% on average. Its competing phases and elements may have used any of our builds. Put on one zero, their energies agreed within 0.13 meV per atom in nine of ten, but about one magnetic run in fifty ended in another state."}, "notes": ["A learned potential took the relaxation's first steps, and DFT finished it. No distortion of lower symmetry was looked for, except any that an order of spins or orbitals brings, so the crystal may be unstable against one.", "The values with spin–orbit coupling rest on a further run, with no atom moved. All the others leave it out. In our tests on six compounds, our DFT code and VASP differed by 0.01 eV per atom on average in the coupling's effect on the formation energy.", "The hull is built from a list of measured and predicted phases of these elements, in the same method. Most of those were relaxed by a learned potential and then loosely by DFT, which in a few left the potential's cell as it was.", "In our tests the cohesive energies of 22 transition metals missed by 0.4 eV per atom on average, and a compound carries its elements' errors in proportion.", "The states at the Fermi level are averaged over about 0.1 eV.", "The formation energy is relative to bcc Ba, fcc Au, tetragonal In and diamond Ge.", "Our list of phases has no other structure of this formula, so none was compared."], "structure": {"cell": {"a": 4.705, "c": 11.738}, "sites": [["Ba", "2a", 0, 0, 0], ["Au", "2a", 0, 0, 0.3791], ["In", "4b", 0, 0.5, 0.2476], ["Ge", "2a", 0, 0, 0.599]], "relaxed_in": "r²SCAN", "before_relaxation": {"source": "a calculated one from the Open Quantum Materials Database", "space_group": "I4mm", "cell": {"a": 4.752, "c": 11.889}, "sites": [["Ba", "2a", 0, 0, 0], ["Au", "2a", 0, 0, 0.3804], ["In", "4b", 0, 0.5, 0.2479], ["Ge", "2a", 0, 0, 0.599]]}}, "values": {"formation_energy_eV_per_atom": -0.602, "energy_above_hull_meV_per_atom": 0, "cohesive_energy_eV_per_atom": 3.43, "band_gap_eV": 0.0, "states_at_fermi_level_per_eV_per_atom": 0.28, "unenhanced_sommerfeld_coefficient_mJ_per_K2_per_mol_of_atoms": 0.65, "density_g_per_cm3": 8.14, "volume_Å3_per_atom": 25.99, "magnetic_order": "none", "formation_energy_with_spin_orbit_eV_per_atom": -0.612, "band_gap_with_spin_orbit_eV": 0.0, "states_at_fermi_level_with_spin_orbit_per_eV_per_atom": 0.28, "dimensions_of_bonding": 3, "is_polar": true, "nearest_neighbours_Å": {"Au–Ge": 2.58, "Au–In": 2.81, "Ba–Ge": 3.52}, "neighbours": {"Ba": "4 Ge at 3.52 Å, 4 Au at 3.62 Å and 8 In (4 at 3.74 and 4 at 3.78 Å)", "Au": "1 Ge at 2.58 Å, 4 In at 2.81 Å and 4 Ba at 3.62 Å", "In": "2 Au at 2.81 Å, 2 Ge at 2.93 Å, 4 In at 3.33 Å and 4 Ba (2 at 3.74 and 2 at 3.78 Å) [distorted cuboctahedron]", "Ge": "1 Au at 2.58 Å, 4 In at 2.93 Å and 4 Ba at 3.52 Å"}, "lowest_mixture_of_other_formulas": [{"formula": "BaAuIn3", "space_group": "I4mm", "share_of_atoms": 0.548, "formation_energy_eV_per_atom": -0.616, "structure_is_by_analogy": true}, {"formula": "Ba4Au3Ge20", "space_group": "Pm-3n", "share_of_atoms": 0.188, "formation_energy_eV_per_atom": -0.365, "structure_is_from": "the Materials Project"}, {"formula": "Ba4Au9In13", "space_group": "P-6m2", "share_of_atoms": 0.142, "formation_energy_eV_per_atom": -0.584, "structure_is_by_analogy": true}, {"formula": "Ba2AuGe3", "space_group": "Fmmm", "share_of_atoms": 0.122, "formation_energy_eV_per_atom": -0.731, "structure_is_from": "OQMD"}], "energy_above_that_mixture_meV_per_atom": -23}, "notes_on_the_results": {"notes": ["The relaxed crystal is itself among the listed phases, one from OQMD.", "No moments survive from a start with parallel spins."]}, "run_times": {"relaxation_and_ground_state": ["The learned potential PET-MAD, first guess at the structure, which DFT may not use (5 atoms): 10 s on 4 vCPUs (AMD EPYC).", "Our DFT code, r²SCAN single point, 4 runs (5 atoms): from 6 s (243 k-points, light settings) to 14 s (864 k-points) on 4 vCPUs (AMD EPYC), summing to 37 s.", "Our DFT code, r²SCAN relaxation (5 atoms, 288 k-points, 6 steps): 15 s on 4 vCPUs (AMD EPYC).", "Our DFT code, r²SCAN single point with band energies (5 atoms, 400 k-points, bands at 153 k-points): 28 s on 4 vCPUs (AMD EPYC).", "Our DFT code, r²SCAN single point with density of states (5 atoms, 147 k-points, 1,176-point k-mesh for the density of states): 27 s on 4 vCPUs (AMD EPYC).", "Our DFT code, r²SCAN+SOC single point with density of states (5 atoms, 147 k-points, 1,176-point k-mesh for the density of states): 16 s on 16 vCPUs (AMD EPYC).", "Together these used 12 vCPU-minutes."]}}